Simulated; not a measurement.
{"molecule": "Ni(acac)", "what": "How (acetylacetonato)nickel ionises, takes up an electron and breaks into ions, in the gas", "formula": "C5H7NiO2", "ligands": {"acac": "acetylacetonato"}, "about": "Each species is calculated as one molecule in vacuum, in its lowest form found. Molecules are chosen to fill series, and some have never been made.", "series": ["The ions of M(acac), in the gas", "The ions of NiX, in the gas", "Ions by the loss of acac from M(acac), in the gas", "Ions by the loss of X from NiX, in the gas"], "method": {"program": "PySCF 2.15.1, with density fitting. Our own code converges most of its orbitals, by direct minimisation, moves the atoms, and does some of its sums in a faster order.", "structures": "Relaxed in ωB97X-D3(BJ) and def2-TZVP (def2-SVP on C and H past 12 atoms), with core potentials beyond Kr, and with diffuse s and p functions for an anion. Differences of its forces gave the harmonic vibrations. Hirshfeld's charges and spins rest on spherical, spin-restricted Hartree–Fock atoms in their ground configurations, with fractional fillings.", "search": "A neutral's shapes, conformers and spins were searched with the learned potential OrbMol-v2, and then with DFT. Each ion was relaxed in its likely spins, first in def2-SVP, from the neutral's structure, from forms that the potential proposed and, with up to 8 atoms, from stretched and bent ones. It's the lowest form that any start reached, even if its bonds changed. Other isomers weren't searched for, and may lie lower.", "energies": "Differences of single points on those structures, with all electrons and scalar relativity (X2C), in x2c-TZVPPall with diffuse s, p and d functions (on H, x2c-TZVPall with a diffuse s). Each electronic state is the lowest found in ωB97X-D3(BJ), and the other methods start from it. Open shells are unrestricted, and so is a singlet where that was found to lower it. The main method is ωB97M-V, whose VV10 term is added after convergence, and B2GP-PLYP is a double hybrid. Each species has the spin that is lowest in ωB97M-V, unless all three other functionals put another lower. PBE0, and r²SCAN more so, tend to spread a hole or an extra electron too widely, which makes such ions too stable. An anion counts only if it holds its electron, in ωB97M-V and at its own structure, since the energy of one that doesn't depends on the basis.", "shared_terms": "Every method's value includes the same spin–orbit shift, from two-component X2C with Boettger's screening, in a split-valence basis, with 30% exact and 70% non-collinear Slater exchange, whose spin part is scaled where a transition metal's spin would otherwise change. In tests that scaling itself lowered a state by up to 0.14 eV (2% of an ionisation energy), and which states had it isn't recorded. The shift can also miss much of a degenerate level's lowering, which matters most in small radicals of heavy metals. Adiabatic values and thresholds are for 0 K, with the same unscaled zero-point energies. Vertical ones have none. An affinity is positive where the anion lies below the neutral.", "neutrals_whose_search_was_refined_in_PBE0-D3(BJ)_in_dft": ["Ni(acac)", "acac"]}, "checks_against_measurements": ["On 24 measured vertical ionisation energies of transition metals' compounds (d⁰ and d¹⁰ halides and oxides, metallocenes and two carbonyls), ωB97M-V is off by a mean of 0.22 eV (2.3%), which passes the limit of 5% that was set beforehand, as do its trends. It had no case like this one, so this counts as unchecked.", "On 23 measured adiabatic ionisation energies of transition metals' compounds (small oxides, carbonyls, Cp compounds and three monofluorides), ωB97M-V is off by a mean of 0.22 eV (2.9%), which passes the limit of 5% that was set beforehand, as do its trends. It had no case like this one, so this counts as unchecked.", "On 36 measured adiabatic electron affinities of transition metals' compounds (mostly oxides and carbonyls, with only two halides), ωB97M-V is off by a mean of 0.20 eV (9.8%), which passes the limit of 12% that was set beforehand, as do its trends. It had no case like this one, so this counts as unchecked.", "On 14 measured vertical detachment energies (two thirds of them of metal halides' closed-shell anions), ωB97M-V is off by a mean of 0.13 eV (2.7%), but that is too few to judge. It gave no value for 1 more. Its mean signed error is -2.0%, and its largest is 0.22 eV. Its differences between related molecules are 17% off, and 5 of the 5 that are clearly not zero have the right sign. The other methods' mean errors are PBE0-D3(BJ) 11.1% on 14, r²SCAN-D4 15.0% on 14, B2GP-PLYP-D3(BJ) 5.4% on 14, CCSD(T) 1.2% on 14.", "On 16 measured thresholds of dissociative ionisation (of halomethanes, three hydrides and three carbonyls), ωB97M-V is off by a mean of 0.25 eV (2.1%), which passes the limit of 3% that was set beforehand, as do its trends. It had no case like this one, so this counts as unchecked.", "Vertical affinities and the other thresholds have no check of their own."], "check_of_the_search": "120 of these molecules, of up to 25 atoms, were drawn at random and calculated again from other starts, with twice the search. Of 63 main-group ones, 59 kept their ionisation energies and adiabatic affinity within 0.05 eV (about 0.5% of an ionisation energy), and in 1 a value changed by over 0.2 eV or only one search found the ion. Of 57 with a transition metal, 54 kept their ionisation energies and adiabatic affinity within 0.05 eV (about 0.5% of an ionisation energy), and in none a value changed by over 0.2 eV or only one search found the ion.", "check_in_a_second_code": "Psi4 1.11 repeated ωB97M-V's single points for 56 small molecules drawn at random, from its own first guess and with no search for the electronic state. Of 99 adiabatic ionisation energies and affinities, 88 agree within 0.02 eV (about 0.2% of an ionisation energy, or 1% of an affinity), and 9 differ by over 0.1 eV. In 8 of those Psi4's total energies are the higher, as they would be if it stopped in a higher state. The median difference is 0.3 meV. ", "doubts": ["Some of these results are doubtful; see the notes after them."], "ionisation": {"vertical_ionisation_energy": {"eV": {"ωB97M-V": 7.36, "PBE0-D3(BJ)": 7.25, "r²SCAN-D4": 7.22, "B2GP-PLYP-D3(BJ)": 7.85}, "agreement": "They agree on its sign, and span 0.63 eV (9% of ωB97M-V's).", "of_which_eV": {"spin–orbit": -0.01}}, "adiabatic_ionisation_energy": {"eV": {"ωB97M-V": 7.24, "PBE0-D3(BJ)": 7.14, "r²SCAN-D4": 7.1, "B2GP-PLYP-D3(BJ)": 7.71}, "agreement": "They agree on its sign, and span 0.61 eV (8% of ωB97M-V's).", "of_which_eV": {"zero-point": 0.01, "spin–orbit": -0.01}}, "the_ion's_relaxation_from_the_neutral's_structure_in_ωB97M-V_eV": -0.13, "the_orbital_that_is_emptied_in_ωB97M-V": {"percent_on": {"Ni 3d": 85, "Ni 4s": 13}, "rms_radius_Å": 0.9, "without_that_electron_it_is_a": "triplet"}}, "attachment": {"vertical_electron_affinity": {"eV": {"ωB97M-V": 0.02, "PBE0-D3(BJ)": 0.25, "r²SCAN-D4": 0.47, "B2GP-PLYP-D3(BJ)": 0.12}, "agreement": "They leave its sign open, as one is within 0.05 eV of zero, and span 0.45 eV.", "of_which_eV": {"spin–orbit": 0.0}}, "adiabatic_electron_affinity": {"eV": {"ωB97M-V": 0.23, "PBE0-D3(BJ)": 0.36, "r²SCAN-D4": 0.51, "B2GP-PLYP-D3(BJ)": 0.26}, "agreement": "They agree on its sign, and span 0.28 eV (122% of ωB97M-V's).", "of_which_eV": {"zero-point": 0.04, "spin–orbit": 0.0}}, "anion's_vertical_detachment_energy": {"eV": {"ωB97M-V": 0.44, "PBE0-D3(BJ)": 0.63, "r²SCAN-D4": 0.87, "B2GP-PLYP-D3(BJ)": 0.54}, "agreement": "They agree on its sign, and span 0.43 eV (98% of ωB97M-V's).", "of_which_eV": {"spin–orbit": 0.0}}, "the_ion's_relaxation_from_the_neutral's_structure_in_ωB97M-V_eV": -0.17, "the_extra_electron's_orbital_in_the_relaxed_anion_in_ωB97M-V": {"percent_on": {"Ni 4s": 61, "beyond the free atoms' filled and partly filled shells": 31}, "rms_radius_Å": 2.5, "without_that_electron_it_is_a": "doublet"}}, "breaking": {"a_threshold_is": "The least energy that an electron has to bring, for two parts at rest in their lowest forms. An ion can appear later than that, since no barrier or rate of breaking is calculated, and attachment happens only at the molecule's resonances, which aren't calculated either. A negative threshold means that the step gives out energy. To break a bond into neutrals or an ion pair, an electron usually has to excite the molecule first, which can take several eV more than the energy given. Only the breaks that are listed were calculated, and another, such as one within a ligand or the loss of H2 or HX, may need less.", "breaks": [{"parts": [{"species": "Ni", "name": "nickel atom", "spins": {"Ni": "triplet", "Ni⁺": "doublet", "Ni⁻": "doublet"}, "in_ωB97M-V_eV": {"adiabatic ionisation energy": 7.5, "adiabatic electron affinity": 1.06}}, {"species": "acac", "name": "the neutral radical of the acetylacetonato ligand", "spins": {"acac": "doublet", "acac⁺": "singlet", "acac⁻": "singlet"}, "in_ωB97M-V_eV": {"adiabatic ionisation energy, to acac⁺ (rearranged)": 8.28, "adiabatic electron affinity": 2.71}, "notes": ["acac⁺ has 1 new O–C contact at a bonding distance (1.54 Å).", "In the search's def2-SVP, the lowest form with the neutral's bonds is a triplet 1.3 eV higher, which may not be a minimum."]}], "thresholds": [{"bond dissociation energy at 0 K": "Ni(acac) → Ni + acac", "eV": {"ωB97M-V": 4.04, "PBE0-D3(BJ)": 3.9, "r²SCAN-D4": 4.12, "B2GP-PLYP-D3(BJ)": 4.17}, "agreement": "They agree on its sign, and span 0.27 eV (7% of ωB97M-V's).", "of_which_eV": {"zero-point": -0.11, "spin–orbit": -0.01}}, {"dissociative ionisation": "e⁻ + Ni(acac) → Ni⁺ + acac + 2 e⁻", "eV": {"ωB97M-V": 11.55, "PBE0-D3(BJ)": 11.73, "r²SCAN-D4": 12.4, "B2GP-PLYP-D3(BJ)": 11.82}, "agreement": "They agree on its sign, and span 0.85 eV (7% of ωB97M-V's).", "of_which_eV": {"zero-point": -0.11, "spin–orbit": -0.04}, "dissociation_energy_of_Ni(acac)⁺_into_these_in_ωB97M-V_eV": 4.3}, {"dissociative ionisation": "e⁻ + Ni(acac) → Ni + acac⁺ (rearranged) + 2 e⁻", "eV": {"ωB97M-V": 12.32, "PBE0-D3(BJ)": 12.27, "r²SCAN-D4": 12.54, "B2GP-PLYP-D3(BJ)": 12.49}, "agreement": "They agree on its sign, and span 0.27 eV (2% of ωB97M-V's).", "of_which_eV": {"zero-point": -0.08, "spin–orbit": -0.01}, "dissociation_energy_of_Ni(acac)⁺_into_these_in_ωB97M-V_eV": 5.08}, {"dissociative attachment": "e⁻ + Ni(acac) → Ni⁻ + acac", "eV": {"ωB97M-V": 2.98, "PBE0-D3(BJ)": 2.9, "r²SCAN-D4": 3.15, "B2GP-PLYP-D3(BJ)": 3.18}, "agreement": "They agree on its sign, and span 0.28 eV (9% of ωB97M-V's).", "of_which_eV": {"zero-point": -0.11, "spin–orbit": -0.03}, "dissociation_energy_of_Ni(acac)⁻_into_these_in_ωB97M-V_eV": 3.21}, {"dissociative attachment": "e⁻ + Ni(acac) → Ni + acac⁻", "eV": {"ωB97M-V": 1.33, "PBE0-D3(BJ)": 1.22, "r²SCAN-D4": 1.41, "B2GP-PLYP-D3(BJ)": 1.36}, "agreement": "They agree on its sign, and span 0.19 eV (14% of ωB97M-V's).", "of_which_eV": {"zero-point": -0.1, "spin–orbit": -0.01}, "dissociation_energy_of_Ni(acac)⁻_into_these_in_ωB97M-V_eV": 1.55}, {"ion pair": "e⁻ + Ni(acac) → Ni⁺ + acac⁻ + e⁻", "eV": {"ωB97M-V": 8.83, "PBE0-D3(BJ)": 9.05, "r²SCAN-D4": 9.7, "B2GP-PLYP-D3(BJ)": 9.01}, "agreement": "They agree on its sign, and span 0.87 eV (10% of ωB97M-V's).", "of_which_eV": {"zero-point": -0.1, "spin–orbit": -0.04}}]}], "notes": ["In ωB97M-V the lowest dissociative ionisation here is e⁻ + Ni(acac) → Ni⁺ + acac + 2 e⁻, at 11.55 eV. It's the lowest in the other methods too.", "In ωB97M-V the lowest dissociative attachment here is e⁻ + Ni(acac) → Ni + acac⁻, at 1.33 eV. It's the lowest in the other methods too."]}, "structures": [{"species": "Ni(acac)", "spin": "doublet", "⟨S²⟩_in_ωB97M-V": 0.77, "in_ωB97X-D3(BJ)": {"parts": [{"part": "Ni", "count": 1, "Hirshfeld_charge_e": 0.24, "Hirshfeld_spin": 0.93}, {"part": "acac", "count": 1, "distances_Å": {"Ni–O": [1.877, 1.877]}, "Hirshfeld_charge_e": -0.24, "Hirshfeld_spin": 0.07}], "angles_degrees": {"O–Ni–O": [107]}, "zero_point_energy_eV": 3.089, "atoms_Å": "Ni 0.000 0.000 0.000; C 3.836 0.497 -1.356; C 2.581 -0.083 -0.743; O 1.572 0.697 -0.753; C 2.623 -1.398 -0.225; C 1.584 -2.136 0.386; C 1.873 -3.541 0.864; O 0.388 -1.741 0.587; H 4.684 -0.199 -1.328; H 4.102 1.421 -0.819; H 3.627 0.777 -2.400; H 3.582 -1.910 -0.308; H 2.911 -3.847 0.679; H 1.190 -4.239 0.357; H 1.661 -3.603 1.943"}}, {"species": "Ni(acac)⁺", "spin": "triplet", "⟨S²⟩_in_ωB97M-V": 2.0, "spins_relaxed": ["singlet", "triplet", "quintet"], "electronic_energies_of_other_low_spins_over_this_one_eV": {"singlet": {"ωB97M-V": 0.17, "PBE0-D3(BJ)": 0.16, "r²SCAN-D4": 0.04, "B2GP-PLYP-D3(BJ)": 0.35, "note": "This is a mixture of spins (⟨S²⟩ is 0.63 in ωB97M-V), so the pure singlet's gap may differ much."}}, "starts_relaxed": {"by the learned potential": 32, "by DFT": 5}, "in_ωB97X-D3(BJ)": {"parts": [{"part": "Ni", "count": 1, "Hirshfeld_charge_e": 0.82, "Hirshfeld_spin": 1.7}, {"part": "acac", "count": 1, "distances_Å": {"Ni–O": [1.817, 1.817]}, "Hirshfeld_charge_e": 0.18, "Hirshfeld_spin": 0.3}], "angles_degrees": {"O–Ni–O": [106]}, "zero_point_energy_eV": 3.097, "atoms_Å": "Ni 0.000 0.000 0.000; C -0.564 0.418 -4.001; C -0.607 -0.151 -2.618; O -0.014 0.580 -1.722; C -1.245 -1.375 -2.359; C -1.365 -2.031 -1.122; C -2.079 -3.341 -1.011; O -0.889 -1.585 0.002; H -1.069 -0.227 -4.729; H -1.038 1.412 -3.993; H 0.487 0.562 -4.296; H -1.701 -1.872 -3.215; H -2.912 -3.234 -0.298; H -1.388 -4.090 -0.593; H -2.461 -3.687 -1.978"}}, {"species": "Ni(acac)⁻", "spin": "triplet", "⟨S²⟩_in_ωB97M-V": 2.02, "spins_relaxed": ["singlet", "triplet"], "electronic_energies_of_other_low_spins_over_this_one_eV": {"singlet": {"ωB97M-V": 0.12, "PBE0-D3(BJ)": 0.18, "r²SCAN-D4": 0.26, "B2GP-PLYP-D3(BJ)": 0.19, "note": "This is a mixture of spins (⟨S²⟩ is 1.01 in ωB97M-V), so the pure singlet's gap may differ much. It's probably about twice as large."}}, "starts_relaxed": {"by the learned potential": 28, "by DFT": 4}, "in_ωB97X-D3(BJ)": {"parts": [{"part": "Ni", "count": 1, "Hirshfeld_charge_e": -0.46, "Hirshfeld_spin": 1.88}, {"part": "acac", "count": 1, "distances_Å": {"Ni–O": [1.997, 1.997]}, "Hirshfeld_charge_e": -0.54, "Hirshfeld_spin": 0.11}], "angles_degrees": {"O–Ni–O": [94]}, "zero_point_energy_eV": 3.051, "atoms_Å": "Ni 0.000 0.000 0.000; C 3.542 0.871 2.247; C 2.636 0.505 1.078; O 1.407 0.455 1.342; C 3.239 0.258 -0.179; C 2.548 -0.090 -1.365; C 3.367 -0.317 -2.631; O 1.305 -0.235 -1.494; H 4.606 0.904 1.970; H 3.398 0.135 3.054; H 3.238 1.854 2.640; H 4.326 0.343 -0.239; H 3.019 0.379 -3.411; H 4.446 -0.176 -2.473; H 3.182 -1.339 -2.997"}}], "notes_on_the_results": {"doubts": ["In r²SCAN-D4, Ni slid away from the electronic state that it started in."]}, "run_times": ["ωB97X-D3(BJ) relaxations of a neutral species, with its vibrations, and its single points in four functionals and with spin–orbit coupling, and its ions at that structure, its Hartree–Fock orbitals and its dipole in small fields, in PySCF, 2 runs (14 to 15 atoms): 653 to 1,727 s each on 8 vCPUs (AMD EPYC).", "search over the ions' shapes, conformers and spins, with the learned potential OrbMol-v2, 2 runs (14 to 15 atoms): 111 to 151 s each on 4 vCPUs (AMD EPYC).", "ωB97X-D3(BJ) relaxations of a cation, with its vibrations, and its single points in four functionals and with spin–orbit coupling, in PySCF, 2 runs (14 to 15 atoms): 431 to 1,727 s each on 8 vCPUs (AMD EPYC).", "ωB97X-D3(BJ) relaxations of an anion, with its vibrations, and its single points in four functionals and with spin–orbit coupling, in PySCF, 2 runs (14 to 15 atoms): 517 to 1,838 s each on 8 vCPUs (Intel Xeon).", "ωB97X-D3(BJ) relaxations of a neutral species, with its vibrations, and its single points in four functionals and with spin–orbit coupling, and its ions at that structure, its Hartree–Fock orbitals and its dipole in small fields, in PySCF (1 atoms): 98 s on 4 vCPUs (AMD EPYC).", "ωB97X-D3(BJ) relaxations of a cation, with its vibrations, and its single points in four functionals and with spin–orbit coupling, in PySCF (1 atoms): 45 s on 4 vCPUs (AMD EPYC).", "ωB97X-D3(BJ) relaxations of an anion, with its vibrations, and its single points in four functionals and with spin–orbit coupling, in PySCF (1 atoms): 99 s on 4 vCPUs (AMD EPYC)."]}